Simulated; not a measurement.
{"formula": "TaVBr6", "space_group": "P-31m", "property": "effective masses", "method": {"name": "r²SCAN+U+rVV10 without spin–orbit coupling or phonons, as the bare bands' conductivity masses, averaged over each edge's carriers at 300 K", "program": "The DFT code and BoltzTraP2 26.3.1"}, "notes": ["A carrier's mass is the harmonic mean over directions.", "The distance to the next band is the least at one k-point, among the states within 0.1 eV of the edge.", "The masses are averaged over magnetic domains.", "Spin–orbit coupling on its heavy atoms can change the masses markedly.", "The moments are held in their order, which a real crystal may have lost at 300 K. Another order, even of nearly the same energy, can halve or double a heavy mass.", "These masses can depend strongly on the U, and with the same U two codes differed by a quarter in one of our tests. Real carriers in such a crystal may hop as small polarons, which are left out.", "The remaining notes are on the crystal's structure and ground state.", "The magnetic orders were compared without spin–orbit coupling, which is strong on Ta, and can change which is lowest.", "r²SCAN+U+rVV10 can choose the wrong magnetic order, or give one to a crystal that really has none."], "caution": "Some of these results are doubtful; see the notes after them.", "structure": {"cell": {"a": 6.595, "c": 6.094}, "sites": [["Ta", "1a", 0, 0, 0], ["V", "1b", 0, 0, 0.5], ["Br", "6k", 0.318, 0, 0.2429]], "relaxed_in": "r²SCAN+U+rVV10 (U = 1 eV on V)", "starting_structure": "a calculated one, made by putting other elements into a structure from the Materials Project or the Crystallography Open Database and relaxing it with the learned potential PET-OMat"}, "values": {"electron_mass_mₑ": 4.2, "electron_masses_by_direction_mₑ": {"in the ab plane": 4.6, "along c": 3.6}, "electron_density_of_states_mass_mₑ": 4.1, "effective_density_of_conduction_states_at_300_K_per_cm3": 2.1e+20, "distance_to_the_next_conduction_band_of_its_spin_eV": 0.0, "hole_mass_mₑ": 1.2, "hole_masses_by_direction_mₑ": {"in the ab plane": 8.0, "along c": 0.45}, "hole_density_of_states_mass_mₑ": 2.5, "effective_density_of_valence_states_at_300_K_per_cm3": 1e+20, "distance_to_the_next_valence_band_of_its_spin_eV": 0.81}, "ground_state": {"method": "r²SCAN+U+rVV10", "program": "dft", "energy_above_hull_meV_per_atom": 39, "magnetic_order": "antiferromagnetic", "kind_of_order_is_decided_in_this_method": false}, "notes_on_the_results": {"notes": ["The gap of these bands, 0.37 eV, is well under HSE06's, 1.14, but HSE06 can overstate the gaps of such compounds, so either may be the nearer.", "The real crystal may be a metal, without these band edges.", "The magnetic cell is twice as large as the crystal's primitive cell. That folds the bands, so the next band can be the same one, brought from another wavevector.", "The remaining notes are on the crystal's structure and ground state.", "The magnetic order is undecided, since the lowest states are too close to rank with confidence.", "The crystal has moments on Ta, which has no U, and in our tests on such compounds the gap in r²SCAN+U+rVV10 was typically a third of HSE06's."], "on_the_method": {"known_error": "We have no test on magnets or on bands as narrow as its electrons', whose masses depend strongly on the functional and the U, and whose real carriers often hop as small polarons."}}, "run_times": {"this_property": ["r²SCAN+U+rVV10 single point with band energies, 6 runs (16 atoms, 90 k-points, spin-polarised): from 27 s (bands at 42 k-points) to 96 s (bands at 320 k-points) on 16 vCPUs (Intel Xeon), summing to 6.8 min.", "BoltzTraP2, band interpolation and Boltzmann transport (16 atoms, 10 bands, 804 irreducible k-points): 19 s on 4 vCPUs (AMD EPYC).", "Together these used 1.8 vCPU-hours."]}}